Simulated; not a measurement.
{"formula": "Al4CO4", "space_group": "Cmc2_1", "property": "point defect", "of": {"defect": "interstitial O"}, "method": {"name": "HSE06 supercell at one k-point, with the atoms held where r²SCAN left them after a search in PBEsol, and corrected for its size", "program": "VASP 6.6.1, with our DFT code for the band gap and the permittivities, and pydefect 0.10.1 for the correction", "known_error": "This sort of defect wasn't checked systematically, but donors' levels deeper than 0.1 eV were 0.3 eV from measured ones on average, and anion vacancies' 0.5 eV."}, "notes": ["Charges from +2 to −2 were calculated, in a supercell of 72 atoms whose images lie 10.3 Å apart. There, at one mean-value k-point, away from Γ, VASP relaxed 16 defect structures with PBEsol, and then, with r²SCAN, the best at each charge that the defect held. A relaxation stops, often at its first step in the second functional, once it is predicted to gain under 4 meV more in the first or 8 meV in the second, and that gain is counted. One that runs out of steps may have up to 50 meV left. The size correction (after Kumagai and Oba) uses a static permittivity of 5.7 to 6.3 by axis.", "Each charge's spin was chosen in PBEsol, at a k-point that splits degenerate levels, so a higher one may be the true one. Only its likeliest places were calculated, so a lower one may have been missed. Only the nearest neighbours are listed, so longer bonds may be left out.", "The remaining notes are on the crystal's structure and ground state.", "The gap in r²SCAN is typically 20 to 30% too narrow, by our tests."], "caution": "Some of these results are doubtful; see the notes after them.", "structure": {"cell": {"a": 5.738, "b": 8.539, "c": 9.095}, "sites": [["Al", "4a", 0, 0.0619, 0], ["Al", "4a", 0, 0.3986, 0.0804], ["Al", "8b", 0.2288, 0.3359, 0.7904], ["C", "4a", 0, 0.1952, 0.1747], ["O", "4a", 0, 0.1952, 0.8448], ["O", "4a", 0, 0.4418, 0.7008], ["O", "8b", 0.2449, 0.0652, 0.4661]], "relaxed_in": "r²SCAN", "starting_structure": "a measured one from the Crystallography Open Database"}, "values": {"host_band_gap_eV": 5.18, "stable_charges": null, "transition_levels": [{"charges": "+2/+1", "above_valence_band_eV": null, "below_conduction_band_eV": null}, {"charges": "+1/0", "above_valence_band_eV": null, "below_conduction_band_eV": null}, {"charges": "0/-2", "above_valence_band_eV": 3.49, "below_conduction_band_eV": 1.69}]}, "ground_state": {"method": "r²SCAN", "program": "our DFT code", "energy_above_hull_meV_per_atom": 0, "magnetic_order": "none"}, "notes_on_the_results": {"notes": ["VASP then ran HSE06 on five of the defect's structures and on the perfect cell, with the atoms held. Those are the states that were stable in r²SCAN or might become so, and the hybrid hasn't tested any other charge. The valence-band top is the perfect cell's highest level, moved by r²SCAN's step from its k-point to the true top, and the gap of 5.2 eV is HSE06's by our DFT code.", "The study in r²SCAN has these doubts. At a charge of +1, but for the move of the valence-band top to HSE06's, holes are bound hardly more deeply than in the perfect crystal, if at all, and may lie on the host. So that charge isn't counted. Whether a charge more positive than 0 is stable isn't known, since that turns on an energy that this method can't give. The hybrid ran only on its structures, so a level beside a charge of +1 isn't settled here either.", "As the Fermi level rises through the gap, the defect's charge seems to go from +2 to +1, then 0, then −2. (+2/+1) isn't settled, and came out 0.16 eV above the valence-band top and 5.03 eV below the conduction-band bottom. (+1/0) isn't settled, and came out 1.58 eV above the valence-band top and 3.61 eV below the conduction-band bottom. (0/−2) lies 3.49 eV above the valence-band top and 1.69 eV below the conduction-band bottom. It takes more than one electron at once (negative U), and there the charge −1 lies 0.27 eV higher.", "Counting from the valence-band top, the study from r²SCAN's energies, in the same gap, has (+2/+1) at 0.10 eV; (+1/0) at 1.52 eV; (0/−2) at 3.49 eV. Not all of that study's levels are settled.", "At a charge of −2, it has 4 Al at 1.90 to 2.11 Å. At a charge of 0, it has 1 C at 1.59 Å and 2 Al at 1.81 Å. At a charge of +1, with one unpaired electron and 73% of the atoms' spin on one C, it has 1 C at 1.46 Å and 2 Al at 1.75 Å. At a charge of +2, it has 1 C at 1.36 Å.", "That near the valence-band top, and at so high a charge, (+2/+1) may not lie in the gap at all, given the error of the correction for the cell's size.", "HSE06 often makes so wide a gap too narrow, by a few tenths of an eV or, in the widest, by over 2 eV, so levels may lie further from one edge or both than is given, and one just inside the true gap may be missed."]}, "run_times": {"this_property": ["Our DFT code, r²SCAN single point (18 atoms, 48 k-points): 21 s on 4 vCPUs (Intel Xeon).", "Our DFT code, HSE06 single point with band energies (18 atoms, 32 k-points, bands at 2 k-points): 55 s on 16 vCPUs (Intel Xeon).", "Our DFT code, r²SCAN single point with band energies (18 atoms, 108 k-points, bands at 4 k-points): 9 s on 4 vCPUs (AMD EPYC).", "Our DFT code, r²SCAN DFPT Γ-point phonons, permittivity and Born charges with their ground state (18 atoms, 48 k-points, further k-points of its own for the field's response): 18 s on 16 vCPUs (AMD EPYC).", "pydefect, finite-size charge corrections, 19 runs: 2 to 3 s each on 4 vCPUs (AMD EPYC), summing to 51 s.", "Its runs, timed or not, include those on the perfect crystal, and the semilocal search for the defect's structures."]}}